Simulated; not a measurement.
{"material": "amorphous SiO₂/largely crystalline HfO₂ with an oxide layer of 75% Li and 25% W", "family": "dipole layers between amorphous silica and largely crystalline hafnia", "design": {"dopant": "Li", "codopant": "W", "share": 25}, "added_cations_1e14_per_cm2": {"Li": 5.44, "W": 1.81}, "method": "Learned potentials made this structure. NEP89 quenched the two films, and PET-MAD relaxed them, and then, with every mass set to 25 u, melted the middle of the stack at 5000 K, held it at 3200 K for 4.5 ps, cooled it to 1400 K in 9 ps and then to 100 K, and relaxed it. r²SCAN at 500 eV (PAW, Γ point, dipole correction) then relaxed it for up to 12 steps, towards 0.12 eV/Å. Atoms tagged 0 stayed where the potentials put them, and those tagged 2 moved as one body. The undoped stacks' and crystalline oxides' values were calculated beforehand in the DFT code, with the same PAW files. A threshold shift is the vacuum step of a blank, which is the same stack with a layer of HfO₂, less this stack's.", "check_against_measurements": "This method missed its check: for six elements, differences between mean shifts were 0.32 V off, where 0.25 was allowed and predicting no change gives 0.44. That supports a large change's direction, and not its size. The other quantities are unchecked. No measured shift was compared for Li. No measured shift was compared for W.", "limits": "There is no silicon channel, gate metal or fixed charge, and the layer was put at the interface by hand. The potentials have no explicit long-range electrostatics. PET-MAD's energies favour large dipoles more than r²SCAN's do, so it probably exaggerates differences between layers. The slab's free faces can set its gap. The melt's height is fixed by an assumed volume for each oxide, which the added thickness mostly repeats.", "note": "This is one small glass. Its step scatters from glass to glass by 0.6 to 1.2 V, depending on the layer, so only the mean of many is a prediction. A state's shares are as the DFT code divides it among the atoms, and another division would give other shares.", "zero_of_the_shifts": "The blank only adds HfO₂ to HfO₂, which should shift nothing, yet its vacuum step lies 0.26 ± 0.05 V from that of the stack with no layer, for an unknown cause. So the zero of these shifts is unsure by about that much, and those from the blank were mostly more negative than the measured ones.", "threshold_shift_of_all_cells_V": {"mean": -0.741, "standard_error": 0.079, "cells": 127, "mean_from_the_stack_with_no_layer": -0.474}, "r2SCAN": {"vacuum_step_hafnia_less_silica_eV": -0.612, "slab_gap_eV": 1.95, "highest_filled_state_shares": {"Si": 0.05, "O": 0.93, "Hf": 0.0, "Li": 0.02, "W": 0.0}, "lowest_empty_state_shares": {"Si": 0.02, "O": 0.41, "Hf": 0.02, "Li": 0.0, "W": 0.54}, "threshold_shift_V": 0.216, "largest_force_left_eV_per_angstrom": 0.222, "dopants": {"Li": {"effective_coordination_number": 3.41, "oxygen_bond_angstrom": 1.945, "share_of_its_oxygens_on_Si": 0.64, "share_of_its_oxygens_on_Hf": 0.59}, "W": {"effective_coordination_number": 4.49, "oxygen_bond_angstrom": 1.837, "share_of_its_oxygens_on_Si": 0.5, "share_of_its_oxygens_on_Hf": 0.6}}, "Si_O_Si_bridges": 40, "oxygens_on_one_Si": 16, "O_O_bonds": 0}, "structure_from_the_learned_potentials": {"cell_angstrom": [10.5, 10.5, 29.0], "elements": "Si O O Si Si Si Si O O Si Si O Si O O O O O O Si O O Si O O O O Si O Si O Si O O O O O O Si O O O Si O Si O Si Si O Si O Si Si O O Si O O O O O O O Si O Si O O O O O O O O O O Hf O O O O O O Hf Hf O Hf Hf Hf Hf O Hf O O Hf Hf Hf O O O O O O Hf Hf O O O O O O O Hf O O Hf O O O O O Hf O Hf O O O O O O O Hf O Hf O Hf Hf O O O Hf O Hf Hf Li O O O Li O O Li O Li W W O O Li Li O", "tags": "11100111110010101000110110011010100010101011100001110010100110110111010111121121121111111211121121112122112111212211122121112212122112112111221111111111111111111", "positions_angstrom": [[9.574, 9.937, 13.74], [1.904, 6.092, 10.578], [3.321, 8.025, 11.212], [3.596, 3.694, 6.576], [5.059, 10.08, 8.396], [6.709, 6.018, 13.368], [1.94, 6.365, 14.134], [9.796, 10.273, 12.172], [10.22, 2.784, 13.584], [1.787, 7.507, 11.434], [6.963, 6.134, 8.164], [6.933, 4.547, 8.454], [9.886, 9.382, 10.806], [4.485, 0.013, 5.186], [4.704, 5.364, 10.145], [4.47, 0.942, 7.7], [1.317, 7.414, 12.962], [0.477, 1.61, 7.843], [4.698, 9.013, 7.248], [1.615, 8.083, 7.035], [0.782, 5.154, 14.136], [10.231, 5.786, 9.317], [4.222, 6.594, 6.529], [0.436, 4.265, 11.592], [8.308, 3.723, 10.6], [10.227, 4.294, 7.185], [6.672, 10.283, 8.563], [4.47, 9.178, 11.234], [2.434, 1.027, 11.815], [5.058, 1.201, 6.183], [8.102, 5.677, 14.209], [3.952, 9.093, 5.784], [9.94, 10.466, 9.642], [4.401, 7.62, 5.248], [2.312, 8.982, 5.826], [0.42, 6.954, 6.963], [8.419, 1.049, 17.04], [8.428, 6.353, 7.461], [4.576, 3.839, 9.705], [5.656, 6.439, 7.271], [0.725, 8.483, 10.72], [4.059, 3.789, 8.124], [4.211, 10.066, 14.11], [3.602, 3.278, 10.958], [7.352, 3.314, 9.449], [4.502, 2.638, 5.732], [7.608, 0.792, 7.664], [0.862, 3.185, 7.66], [8.03, 2.126, 8.535], [7.179, 7.682, 10.84], [0.553, 10.051, 14.314], [0.819, 4.902, 10.145], [9.959, 5.845, 7.702], [2.048, 3.235, 6.56], [8.584, 8.452, 10.825], [10.395, 0.1, 8.097], [6.878, 7.165, 9.379], [1.39, 3.783, 9.087], [3.802, 5.15, 5.928], [4.316, 9.873, 9.792], [5.593, 10.16, 14.941], [8.996, 0.065, 7.235], [1.734, 7.19, 15.54], [3.202, 2.319, 12.191], [0.916, 9.347, 7.836], [0.839, 3.886, 13.144], [5.837, 2.817, 9.872], [5.961, 8.597, 11.322], [6.688, 1.162, 6.348], [1.859, 0.267, 17.078], [2.917, 7.122, 7.444], [7.214, 6.512, 11.951], [3.746, 0.169, 19.748], [4.963, 6.928, 17.49], [9.014, 9.677, 18.941], [6.772, 0.184, 23.814], [7.639, 2.868, 17.787], [4.957, 4.17, 15.57], [8.702, 5.96, 22.174], [9.238, 7.47, 20.103], [2.976, 0.367, 14.746], [9.966, 3.92, 21.433], [3.612, 7.718, 20.287], [5.254, 8.378, 16.062], [9.774, 7.506, 18.085], [6.747, 2.372, 15.813], [2.946, 7.254, 18.566], [6.259, 6.228, 18.847], [0.171, 2.298, 20.446], [5.3, 5.761, 22.684], [1.1, 7.934, 19.063], [5.575, 2.245, 20.829], [8.929, 3.878, 16.518], [3.613, 9.352, 22.642], [4.062, 3.863, 17.443], [10.384, 5.86, 20.838], [7.639, 7.539, 21.468], [4.217, 2.838, 19.405], [6.638, 1.667, 19.088], [10.468, 9.079, 16.81], [6.685, 4.762, 23.658], [8.56, 0.434, 14.448], [0.405, 7.461, 21.938], [5.532, 9.803, 22.624], [8.976, 2.334, 15.144], [3.486, 5.312, 18.906], [7.446, 2.627, 21.724], [6.31, 5.95, 20.88], [9.645, 6.679, 16.113], [6.173, 4.293, 18.145], [2.024, 2.424, 21.559], [9.446, 2.702, 18.834], [2.777, 0.495, 21.386], [6.098, 7.831, 22.794], [6.633, 8.277, 19.789], [7.02, 10.11, 19.054], [2.194, 4.166, 16.757], [6.418, 0.216, 21.007], [4.658, 4.047, 21.661], [7.939, 6.556, 18.041], [3.546, 6.492, 23.186], [2.936, 4.013, 20.522], [7.549, 3.035, 13.665], [1.845, 9.222, 15.633], [8.581, 9.218, 22.085], [9.925, 0.752, 21.529], [3.378, 8.802, 17.183], [8.937, 2.348, 23.763], [7.451, 8.434, 16.243], [1.873, 5.586, 21.152], [4.493, 1.238, 22.21], [0.381, 3.904, 17.513], [10.459, 5.596, 18.661], [8.214, 0.876, 22.645], [3.319, 5.867, 13.598], [10.26, 9.285, 20.789], [8.339, 4.003, 22.859], [1.432, 3.336, 19.192], [0.741, 0.484, 19.503], [3.761, 8.553, 14.641], [2.496, 7.619, 21.942], [1.491, 9.55, 21.69], [10.358, 0.422, 17.66], [3.743, 0.3, 17.815], [1.01, 0.814, 12.831], [4.656, 2.254, 13.288], [0.23, 2.083, 16.349], [4.42, 10.105, 12.53], [8.796, 3.321, 12.182], [2.296, 3.2, 13.249], [5.661, 9.898, 17.577], [4.057, 5.246, 12.007], [9.004, 8.38, 13.876], [3.567, 6.58, 9.514], [5.826, 3.195, 14.319], [8.325, 7.291, 15.151], [6.279, 7.157, 14.493], [3.995, 1.985, 16.878], [2.236, 1.887, 15.745], [7.094, 0.301, 15.779], [5.752, 4.747, 13.196]]}, "structure_after_r2SCAN": {"cell_angstrom": [10.5, 10.5, 29.0], "elements": "Si O O Si Si Si Si O O Si Si O Si O O O O O O Si O O Si O O O O Si O Si O Si O O O O O O Si O O O Si O Si O Si Si O Si O Si Si O O Si O O O O O O O Si O Si O O O O O O O O O O Hf O O O O O O Hf Hf O Hf Hf Hf Hf O Hf O O Hf Hf Hf O O O O O O Hf Hf O O O O O O O Hf O O Hf O O O O O Hf O Hf O O O O O O O Hf O Hf O Hf Hf O O O Hf O Hf Hf Li O O O Li O O Li O Li W W O O Li Li O", "tags": "11100111110010101000110110011010100010101011100001110010100110110111010111121121121111111211121121112122112111212211122121112212122112112111221111111111111111111", "positions_angstrom": [[9.603, 9.734, 13.724], [1.934, 6.086, 10.551], [3.464, 7.922, 11.22], [3.596, 3.694, 6.576], [5.059, 10.08, 8.396], [6.716, 5.858, 13.351], [2.044, 6.18, 14.131], [9.698, 10.156, 12.174], [10.145, 2.778, 13.515], [1.904, 7.467, 11.456], [6.963, 6.134, 8.164], [6.933, 4.547, 8.454], [9.951, 9.31, 10.807], [4.485, 0.013, 5.186], [4.725, 5.325, 10.153], [4.47, 0.942, 7.7], [1.484, 7.304, 12.994], [0.477, 1.61, 7.843], [4.698, 9.013, 7.248], [1.615, 8.083, 7.035], [0.848, 5.03, 14.091], [10.239, 5.795, 9.314], [4.222, 6.594, 6.529], [0.467, 4.236, 11.546], [8.29, 3.737, 10.605], [10.227, 4.294, 7.185], [6.672, 10.283, 8.563], [4.579, 9.123, 11.218], [2.546, 0.873, 11.664], [5.058, 1.201, 6.183], [8.125, 5.487, 14.147], [3.952, 9.093, 5.784], [9.961, 10.411, 9.648], [4.401, 7.62, 5.248], [2.312, 8.982, 5.826], [0.42, 6.954, 6.963], [8.257, 0.563, 17.309], [8.428, 6.353, 7.461], [4.583, 3.811, 9.692], [5.656, 6.439, 7.271], [0.872, 8.528, 10.813], [4.059, 3.789, 8.124], [4.236, 9.879, 14.122], [3.599, 3.252, 10.943], [7.349, 3.312, 9.443], [4.502, 2.638, 5.732], [7.608, 0.792, 7.664], [0.862, 3.185, 7.66], [8.03, 2.126, 8.535], [7.253, 7.641, 10.837], [0.601, 9.683, 14.255], [0.835, 4.911, 10.128], [9.959, 5.845, 7.702], [2.048, 3.235, 6.56], [8.742, 8.242, 10.752], [10.395, 0.1, 8.097], [6.848, 7.133, 9.394], [1.39, 3.783, 9.087], [3.802, 5.15, 5.928], [4.334, 9.821, 9.79], [5.567, 10.01, 15.011], [8.996, 0.065, 7.235], [1.865, 6.927, 15.587], [3.203, 2.204, 12.104], [0.916, 9.347, 7.836], [0.833, 3.79, 13.072], [5.839, 2.787, 9.855], [6.13, 8.698, 11.269], [6.688, 1.162, 6.348], [1.915, 0.064, 17.045], [2.917, 7.122, 7.444], [7.137, 6.486, 11.96], [3.806, -0.168, 19.738], [5.002, 6.67, 17.464], [9.145, 9.291, 18.936], [6.796, -0.128, 23.76], [7.637, 2.547, 17.734], [5.065, 3.945, 15.553], [8.726, 5.648, 22.12], [9.257, 7.104, 20.049], [2.921, 0.157, 14.619], [9.99, 3.608, 21.378], [3.677, 7.356, 20.254], [5.29, 8.153, 16.057], [9.831, 7.234, 18.043], [6.874, 2.156, 15.756], [3.004, 6.968, 18.517], [6.347, 5.991, 18.765], [0.204, 1.988, 20.416], [5.323, 5.449, 22.629], [1.158, 7.599, 19.032], [5.586, 1.946, 20.796], [8.968, 3.614, 16.514], [3.636, 9.04, 22.588], [4.113, 3.546, 17.378], [10.41, 5.544, 20.792], [7.662, 7.227, 21.413], [4.195, 2.504, 19.335], [6.624, 1.416, 19.088], [10.557, 8.82, 16.798], [6.708, 4.45, 23.603], [8.691, 0.244, 14.563], [0.428, 7.149, 21.884], [5.556, 9.491, 22.569], [9.003, 2.208, 15.024], [3.433, 4.991, 18.787], [7.47, 2.315, 21.67], [6.339, 5.652, 20.798], [9.735, 6.505, 16.029], [6.222, 4.015, 18.138], [2.048, 2.112, 21.504], [9.492, 2.363, 18.77], [2.8, 0.183, 21.332], [6.121, 7.519, 22.74], [6.751, 7.988, 19.688], [7.134, 9.886, 18.947], [2.208, 3.653, 16.676], [6.441, -0.096, 20.952], [4.682, 3.735, 21.606], [7.98, 6.306, 17.841], [3.569, 6.18, 23.131], [2.95, 3.708, 20.461], [7.514, 2.72, 13.52], [1.875, 8.966, 15.651], [8.604, 8.906, 22.031], [9.948, 0.44, 21.475], [3.416, 8.574, 17.18], [8.96, 2.036, 23.709], [7.485, 8.283, 16.183], [1.896, 5.274, 21.097], [4.516, 0.926, 22.156], [0.386, 3.583, 17.5], [10.489, 5.293, 18.591], [8.238, 0.564, 22.59], [3.401, 5.644, 13.574], [10.281, 8.952, 20.772], [8.362, 3.691, 22.804], [1.44, 3.042, 19.166], [0.817, 0.203, 19.463], [3.804, 8.36, 14.626], [2.519, 7.307, 21.887], [1.514, 9.238, 21.636], [10.365, 0.14, 17.662], [3.793, 0.055, 17.821], [1.666, 0.283, 13.127], [4.62, 2.116, 13.226], [0.125, 1.732, 16.285], [4.492, 9.974, 12.558], [8.793, 2.966, 12.062], [2.223, 2.979, 13.171], [5.677, 9.618, 17.6], [4.099, 5.102, 11.973], [8.97, 8.193, 13.846], [3.616, 6.563, 9.521], [5.853, 2.985, 14.239], [8.352, 7.08, 15.14], [6.276, 6.93, 14.529], [4.152, 1.679, 16.796], [2.246, 1.691, 15.788], [7.158, 0.054, 15.772], [5.813, 4.548, 13.153]]}, "run_times": ["melt and quench of 2 cells with the learned potential PET-MAD, 64 runs (161 atoms): 2,930 to 5,419 s each on 4 vCPUs (AMD EPYC, Intel Xeon).", "r²SCAN relaxation, 127 runs (161 atoms): 95 to 744 s each on 16 vCPUs (AMD EPYC, Intel Xeon).", "HSE06 single point, 4 runs (161 atoms): 447 to 603 s each on 16 vCPUs (AMD EPYC, Intel Xeon)."]}